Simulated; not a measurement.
{"formula": "Rh2(SeO3)3", "space_group": "P6_3/m", "property": "band gap under pressure", "method": {"name": "r²SCAN, from cells of slightly less and more volume with the shape and atoms relaxed, at 0 K", "program": "dft", "known_error": "In our tests of r²SCAN on nine mostly stiff crystals without moments, the gap's dE/d ln V was on average 1.0 eV from the measured one and its dE/dP 7 meV per GPa, though a soft crystal's error per GPa can be many times that."}, "notes": ["The remaining notes are on the crystal's structure and ground state.", "In our tests on compounds of Rh, Ir, Pd, Pt or Au with oxygen or a halogen, the gap in r²SCAN was typically 30 to 50% narrower than HSE06's, which may itself be too wide."], "values": {"gap_slope_with_pressure_meV_per_GPa": 28.5, "gap_slope_with_log_volume_eV": -1.11, "least_direct_gap_slope_with_log_volume_eV": -1.16, "hydrostatic_bulk_modulus_GPa": 38.9}, "structure": {"cell": {"a": 7.854, "c": 7.482}, "sites": [["Rh", "4f", "1/3", "2/3", 0.0632], ["Se", "6h", 0.3135, 0.0411, 0.25], ["O", "6h", 0.11, 0.5366, 0.25], ["O", "12i", 0.1823, 0.7701, 0.569]], "relaxed_in": "r²SCAN", "starting_structure": "a calculated one from the Open Quantum Materials Database"}, "ground_state": {"method": "r²SCAN", "program": "dft", "energy_above_hull_meV_per_atom": 13, "band_gap_eV": 1.89, "magnetic_order": "none"}, "notes_on_the_results": {"notes": ["With 2% less and more volume (steps of 0.02 in ln V), and the shape and atoms relaxed, the pressure changes by +0.82 and −0.73 GPa, which is a bulk modulus of 38.9 GPa. Each 1% of volume changes a by 0.43% and c by 0.13%.", "The r²SCAN gap changes by +22 meV when squeezed and by −23 meV when stretched, so dE/d ln V is −1.11 eV and dE/dP is 28.5 meV per GPa.", "The least direct gap changes by +23 meV when squeezed and by −23 meV when stretched, so its dE/d ln V is −1.16 eV and its dE/dP is 29.7 meV per GPa."]}, "run_times": {"this_property": ["r²SCAN relaxation in a fixed cell, 5 runs (28 atoms, 5×5×5 k-mesh): from 9 s (2 steps) to 27 s (7 steps) on 16 vCPUs (AMD EPYC), summing to 86 s.", "r²SCAN single point with band energies, 3 runs (28 atoms, 3×3×3 k-mesh, bands at 25 k-points): 10 to 13 s each on 16 vCPUs (AMD EPYC), summing to 35 s.", "Together these used 32 vCPU-minutes."]}}